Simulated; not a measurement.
{"formula": "Cu2Zn4Al", "space_group": "Cmmm", "property": "optical response and colour of a metal", "method": {"name": "r²SCAN", "program": "dft", "known_error": "In our tests on 21 metals, its reflectance near 633 nm missed the measured one by 4 percentage points in the median, but by 19 to 28 in copper, TiN and AuAl₂, and in an earlier test by 38 in VN."}, "notes": ["The spectrum is that of independent particles, without local fields or spin–orbit coupling. The free electrons' damping isn't calculated, but taken as 0.1 eV. The transitions between bands are smeared by 0.1 eV, and their lifetimes, which would smooth peaks and dips, are left out.", "A reflectance is a flat surface's at normal incidence, and the colour is that of its mirror reflection in daylight. They and ε are means over polarisations. The film is free-standing and has that mean ε, and the sunlight is AM1.5G. The sphere is far smaller than the wavelength, and a value for a range is a mean over photon energy.", "r²SCAN puts the filled d bands of Cu too high, so any transitions from them begin too low, in a true metal by some tenths of an eV.", "The lowest plasmon is taken as the first energy at which ε₁ rises through zero with an ε₂ under 2, or under 5 if that zero is sharp. The strongest peak of energy loss can lie far higher. Over 8 eV ε₁ often grazes zero, so the plasmon can be many eV wide, and another zero could have counted. Its energy hasn't been tested against measurement."], "values": {"unscreened_plasma_energy_of_free_electrons_eV": 6.86, "least_unscreened_plasma_energy_over_polarisations_eV": 6.42, "polarisation_of_plasmon_and_onset": "along a", "lowest_plasmon_eV": 14.06, "interband_onset_eV": null, "reflectance_percent": {"450 nm": 73, "550 nm": 73, "633 nm": 73, "650 nm": 73}, "permittivity_at_633_nm": {"ε1": -20, "ε2": 34}, "interband_ε2": {"0.5 eV": 38, "0.75 eV": 46, "1 eV": 46, "1.25 eV": 56, "1.5 eV": 51, "2 eV": 33, "3 eV": 15, "5 eV": 4.7}, "plasmonic_quality_−ε1/ε2_at_633_nm": 0.59, "colour_CIELAB": {"L*": 89, "a*": 0, "b*": 0, "C*": 0}, "sunlight_absorbed_by_an_opaque_piece_percent": 26, "daylight_through_a_10_nm_film_percent": 12, "width_of_hyperbolic_range_eV": 0.0, "absorption_of_a_small_sphere_in_water_um2_per_um3": {"400 to 700 nm": 8.1, "700 to 1350 nm": 2.9}, "mean_interband_ε2_from_800_to_2500_nm": 48}, "structure": {"cell": {"a": 4.122, "b": 16.831, "c": 2.707}, "sites": [["Cu", "4i", 0, 0.0699, 0], ["Zn", "4i", 0, 0.3469, 0], ["Zn", "4j", 0, 0.2017, 0.5], ["Al", "2c", 0.5, 0, 0.5]], "relaxed_in": "r²SCAN", "starting_structure": "a calculated one from the Alexandria database"}, "ground_state": {"method": "r²SCAN", "program": "dft", "energy_above_hull_meV_per_atom": 69, "magnetic_order": "none"}, "notes_on_the_results": {"notes": ["The free electrons' plasma energy is 6.86 eV (7.3 along a, 6.4 along b and 6.9 along c). The plasmon is given for light polarised along a, where the crystal conducts best. With the transitions between bands, the lowest plasmon lies at 14.06 eV, where that polarisation's ε₁ rises through zero and ε₂, with the free electrons' part, is 0.80.", "Up to 8 eV, the mean ε₂ of the transitions between bands has a local peak of 56 at 1.3 eV. For light polarised along a, the ε₂ of the transitions between bands is already over 1 at 0.3 eV, the lowest energy that is looked at, so no onset is given. A clear window, in which it stays under 1 just above the plasmon, is looked for only where the plasmon lies under 5 eV.", "At 633 nm, by axis, ε is −4.3 + 36i along a, −20 + 32i along b and −36 + 35i along c. Depending on the polarisation, it reflects 65% along a, 73% along b and 81% along c, a contrast of 17 points by the unrounded values.", "The absorption of a small sphere of it in water has no strong, clear peak between 0.5 and 5 eV, but rises to 90 μm² per μm³ by 5 eV. The sphere's plasmon needs ε₁ near −3.5 and a small ε₂.", "From 0.98 eV to 1.16 eV, ε₁ is negative for one polarisation and positive for another. But to count as hyperbolic it has to be larger in size than ε₂ in both, and no such range is 0.05 eV wide. Within that stretch it comes nearest at 1.08 eV, where ε is −9.8 + 31i along a, −18 + 47i along b and 4.3 + 77i along c."]}, "run_times": {"this_property": ["r²SCAN single point with independent-particle optics (7 atoms, 640 k-points, 320-point k-mesh for the optics, 76 bands, k·p interpolation between the k-points): 66 s on 4 vCPUs (Intel Xeon)."]}}